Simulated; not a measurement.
{"material": "amorphous SiO₂/largely crystalline HfO₂ with an oxide layer of 50% Al and 50% Lu", "family": "dipole layers between amorphous silica and largely crystalline hafnia", "design": {"dopant": "Al", "codopant": "Lu", "share": 50}, "added_cations_1e14_per_cm2": {"Al": 3.63, "Lu": 3.63}, "method": "Learned potentials made this structure. NEP89 quenched the two films, and PET-MAD relaxed them, and then, with every mass set to 25 u, melted the middle of the stack at 5000 K, held it at 3200 K for 4.5 ps, cooled it to 1400 K in 9 ps and then to 100 K, and relaxed it. r²SCAN at 500 eV (PAW, Γ point, dipole correction) then relaxed it for up to 12 steps, towards 0.12 eV/Å. Atoms tagged 0 stayed where the potentials put them, and those tagged 2 moved as one body. The undoped stacks' and crystalline oxides' values were calculated beforehand in the DFT code, with the same PAW files. A threshold shift is the vacuum step of a blank, which is the same stack with a layer of HfO₂, less this stack's.", "check_against_measurements": "This method missed its check: for six elements, differences between mean shifts were 0.32 V off, where 0.25 was allowed and predicting no change gives 0.44. That supports a large change's direction, and not its size. The other quantities are unchecked. Measured with Al alone, in other stacks: +40 mV for each 10¹⁴/cm² (Suarez-Segovia et al., IEEE Electron Device Letters), and +0.12 V for 0.56 nm of its oxide (Zheng et al., IEEE Transactions on Electron Devices, 2022). No measured shift was compared for Lu.", "limits": "There is no silicon channel, gate metal or fixed charge, and the layer was put at the interface by hand. The potentials have no explicit long-range electrostatics. PET-MAD's energies favour large dipoles more than r²SCAN's do, so it probably exaggerates differences between layers. The slab's free faces can set its gap. The melt's height is fixed by an assumed volume for each oxide, which the added thickness mostly repeats.", "note": "This is one small glass. Its step scatters from glass to glass by 0.6 to 1.2 V, depending on the layer, so only the mean of many is a prediction. A state's shares are as the DFT code divides it among the atoms, and another division would give other shares.", "zero_of_the_shifts": "The blank only adds HfO₂ to HfO₂, which should shift nothing, yet its vacuum step lies 0.26 ± 0.05 V from that of the stack with no layer, for an unknown cause. So the zero of these shifts is unsure by about that much, and those from the blank were mostly more negative than the measured ones. This layer's mean shift is negative from the blank and positive from the stack with no layer, so the calculation doesn't show which way it moves a threshold.", "threshold_shift_of_all_cells_V": {"mean": -0.135, "standard_error": 0.084, "cells": 128, "mean_from_the_stack_with_no_layer": 0.13}, "r2SCAN": {"vacuum_step_hafnia_less_silica_eV": -2.252, "slab_gap_eV": 3.536, "highest_filled_state_shares": {"Si": 0.02, "O": 0.89, "Hf": 0.0, "Al": 0.0, "Lu": 0.08}, "lowest_empty_state_shares": {"Si": 0.0, "O": 0.4, "Hf": 0.6, "Al": 0.0, "Lu": 0.0}, "threshold_shift_V": 0.399, "largest_force_left_eV_per_angstrom": 0.078, "dopants": {"Al": {"effective_coordination_number": 4.16, "oxygen_bond_angstrom": 1.789, "share_of_its_oxygens_on_Si": 0.29, "share_of_its_oxygens_on_Hf": 0.82}, "Lu": {"effective_coordination_number": 4.61, "oxygen_bond_angstrom": 2.16, "share_of_its_oxygens_on_Si": 0.67, "share_of_its_oxygens_on_Hf": 0.48}}, "Si_O_Si_bridges": 38, "oxygens_on_one_Si": 20, "O_O_bonds": 0}, "structure_from_the_learned_potentials": {"cell_angstrom": [10.5, 10.5, 29.0], "elements": "Si Si Si O O O O O Si O O O O O O O O O Si O Si O O O Si O O O O O Si O Si O O Si Si O Si Si Si O O O Si O O O Si O O Si O Si Si O O O O O O O O Si O O O Si Si O Si Si Hf O O Hf Hf O Hf O O O O O O Hf O Hf O Hf Hf O O Hf Hf O O O O Hf O O Hf O O O O Hf Hf Hf O Hf O O O O O Hf O O O O O Hf O Hf Hf O Hf O O O Hf O Hf O O O O O Hf O O O Al Lu Lu Lu Lu O O Al O O O O O O O O Al O O Al", "tags": "10100011001001011011010010101011010110001111011001101101000110010101100012212221222112122222121212221112112111221111212111212122111122222121112111111111111111111111", "positions_angstrom": [[5.804, 7.168, 14.004], [5.356, 6.507, 6.022], [5.527, 1.634, 9.348], [4.18, 5.397, 5.862], [1.628, 4.806, 5.79], [1.114, 8.47, 7.956], [4.842, 2.525, 10.51], [4.702, 4.268, 12.624], [8.049, 5.33, 6.234], [6.78, 2.412, 8.687], [10.373, 0.108, 14.94], [6.089, 2.103, 6.17], [2.906, 4.525, 8.086], [3.578, 1.922, 12.78], [0.042, 10.028, 6.158], [9.483, 1.257, 10.517], [5.135, 6.845, 12.541], [6.75, 5.894, 5.429], [2.888, 5.605, 9.306], [4.238, 9.643, 11.339], [1.043, 8.726, 6.364], [5.668, 8.136, 9.811], [2.514, 9.02, 5.805], [9.442, 9.755, 8.49], [0.373, 1.628, 9.742], [4.476, 9.098, 7.709], [0.191, 7.273, 12.935], [7.927, 3.803, 6.743], [7.348, 8.187, 17.172], [8.487, 1.21, 6.94], [0.296, 4.627, 10.546], [1.632, 0.832, 10.292], [0.017, 8.71, 9.114], [0.309, 4.785, 12.171], [3.513, 2.834, 6.149], [4.04, 1.493, 15.992], [8.99, 0.777, 15.272], [0.571, 7.324, 5.704], [4.574, 1.642, 6.522], [4.758, 7.742, 8.542], [4.779, 2.717, 12.136], [8.26, 1.615, 14.065], [6.22, 0.33, 10.058], [6.226, 2.156, 12.714], [0.358, 5.767, 6.143], [0.71, 3.193, 10.034], [0.681, 8.878, 10.62], [5.62, 6.753, 7.605], [9.351, 6.058, 8.669], [1.449, 5.672, 10.04], [9.332, 4.994, 9.898], [4.083, 9.208, 6.128], [3.996, 5.403, 10.482], [1.092, 5.845, 13.118], [9.804, 0.37, 7.362], [9.566, 7.45, 9.41], [4.896, 7.964, 5.403], [0.142, 5.61, 7.764], [4.504, 1.344, 8.126], [1.092, 5.464, 14.663], [2.629, 6.064, 12.644], [0.369, 1.413, 8.066], [4.37, 0.25, 5.704], [4.108, 5.672, 12.079], [9.456, 5.36, 5.408], [9.45, 9.418, 12.624], [3.315, 7.041, 8.709], [0.388, 8.765, 12.205], [5.719, 9.4, 10.853], [8.207, 6.273, 7.555], [3.06, 4.377, 6.462], [7.349, 2.369, 7.151], [6.158, 9.474, 16.285], [9.919, 5.183, 23.54], [6.422, 7.99, 23.596], [7.836, 10.143, 19.503], [1.172, 9.141, 23.165], [9.921, 10.433, 23.542], [8.169, 3.89, 23.17], [4.534, 9.304, 17.55], [1.171, 7.671, 21.774], [1.169, 5.147, 21.582], [2.919, 5.183, 23.536], [0.939, 0.526, 17.917], [3.032, 9.122, 19.575], [2.921, 1.308, 22.066], [3.065, 5.375, 17.146], [8.173, 9.14, 23.169], [6.418, 2.74, 23.597], [6.42, 1.304, 22.071], [1.17, 3.891, 23.164], [8.168, 2.42, 21.783], [5.452, 4.021, 18.097], [2.921, 6.557, 22.066], [8.495, 4.869, 19.584], [4.679, 10.396, 21.584], [6.51, 6.015, 19.984], [2.922, 7.993, 23.592], [4.676, 5.148, 21.584], [4.671, 3.891, 23.167], [3.112, 3.825, 19.635], [5.222, 6.027, 14.99], [0.987, 9.843, 19.442], [8.171, 7.67, 21.78], [7.448, 7.112, 13.994], [0.507, 5.76, 17.511], [8.17, 5.144, 21.586], [3.209, 7.741, 18.028], [9.751, 7.41, 17.822], [8.885, 8.356, 14.317], [4.673, 7.672, 21.778], [9.918, 1.305, 22.069], [2.898, 6.384, 19.765], [8.22, 3.145, 18.605], [4.172, 1.536, 17.706], [6.511, 3.469, 15.651], [8.17, 10.395, 21.587], [4.804, 4.633, 16.24], [6.42, 5.181, 23.543], [1.402, 3.101, 18.007], [1.147, 8.174, 18.31], [10.047, 7.931, 15.863], [1.169, 10.396, 21.582], [10.131, 2.155, 18.31], [9.924, 7.993, 23.592], [4.636, 10.375, 19.368], [4.674, 9.141, 23.167], [1.168, 2.42, 21.775], [1.293, 4.916, 19.272], [10.241, 3.741, 19.734], [6.302, 1.086, 19.977], [10.034, 6.278, 19.883], [6.422, 6.555, 22.07], [4.671, 2.422, 21.777], [9.92, 6.556, 22.068], [6.421, 10.431, 23.545], [2.922, 10.434, 23.535], [6.974, 0.238, 17.765], [2.919, 2.743, 23.59], [6.371, 8.793, 19.627], [4.606, 5.204, 19.48], [2.97, 1.108, 19.922], [9.921, 2.743, 23.594], [9.79, 0.944, 19.89], [1.694, 6.003, 16.182], [8.022, 0.646, 11.842], [2.713, 0.297, 11.898], [1.569, 9.496, 15.353], [6.697, 2.329, 17.525], [3.011, 0.416, 15.504], [5.613, 1.06, 15.526], [6.668, 7.26, 18.563], [9.463, 8.998, 19.109], [8.138, 6.147, 18.111], [3.801, 3.035, 15.619], [5.032, 6.712, 18.077], [7.961, 9.928, 15.211], [5.422, 8.592, 14.666], [2.408, 7.662, 16.132], [1.578, 9.418, 13.096], [2.857, 2.356, 18.688], [8.953, 1.663, 16.628], [6.902, 9.369, 11.931], [6.615, 2.227, 14.425]]}, "structure_after_r2SCAN": {"cell_angstrom": [10.5, 10.5, 29.0], "elements": "Si Si Si O O O O O Si O O O O O O O O O Si O Si O O O Si O O O O O Si O Si O O Si Si O Si Si Si O O O Si O O O Si O O Si O Si Si O O O O O O O O Si O O O Si Si O Si Si Hf O O Hf Hf O Hf O O O O O O Hf O Hf O Hf Hf O O Hf Hf O O O O Hf O O Hf O O O O Hf Hf Hf O Hf O O O O O Hf O O O O O Hf O Hf Hf O Hf O O O Hf O Hf O O O O O Hf O O O Al Lu Lu Lu Lu O O Al O O O O O O O O Al O O Al", "tags": "10100011001001011011010010101011010110001111011001101101000110010101100012212221222112122222121212221112112111221111212111212122111122222121112111111111111111111111", "positions_angstrom": [[5.785, 6.992, 13.82], [5.356, 6.507, 6.022], [5.529, 1.616, 9.332], [4.18, 5.397, 5.862], [1.628, 4.806, 5.79], [1.114, 8.47, 7.956], [4.785, 2.489, 10.462], [4.626, 4.168, 12.593], [8.049, 5.33, 6.234], [6.78, 2.412, 8.687], [10.474, 0.135, 14.747], [6.089, 2.103, 6.17], [2.906, 4.525, 8.086], [3.687, 1.778, 12.815], [0.042, 10.028, 6.158], [9.537, 1.286, 10.488], [5.116, 6.722, 12.368], [6.75, 5.894, 5.429], [2.86, 5.605, 9.277], [4.232, 9.606, 11.316], [1.043, 8.726, 6.364], [5.683, 8.117, 9.799], [2.514, 9.02, 5.805], [9.442, 9.755, 8.49], [0.435, 1.626, 9.72], [4.476, 9.098, 7.709], [0.123, 7.111, 12.793], [7.927, 3.803, 6.743], [7.317, 7.92, 16.902], [8.487, 1.21, 6.94], [0.3, 4.584, 10.446], [1.667, 0.846, 10.349], [0.017, 8.71, 9.114], [0.301, 4.619, 12.072], [3.513, 2.834, 6.149], [4.073, 1.298, 15.734], [9.013, 0.582, 15.058], [0.571, 7.324, 5.704], [4.574, 1.642, 6.522], [4.758, 7.742, 8.542], [4.785, 2.637, 12.076], [8.263, 1.454, 13.898], [6.225, 0.308, 10.045], [6.286, 2.141, 12.554], [0.358, 5.767, 6.143], [0.782, 3.202, 9.877], [0.746, 8.844, 10.59], [5.62, 6.753, 7.605], [9.351, 6.058, 8.669], [1.42, 5.698, 10.016], [9.318, 4.964, 9.865], [4.083, 9.208, 6.128], [3.961, 5.287, 10.417], [1.059, 5.701, 12.996], [9.804, 0.37, 7.362], [9.566, 7.448, 9.422], [4.896, 7.964, 5.403], [0.142, 5.61, 7.764], [4.504, 1.344, 8.126], [1.014, 5.254, 14.515], [2.596, 5.984, 12.577], [0.369, 1.413, 8.066], [4.37, 0.25, 5.704], [4.06, 5.556, 11.996], [9.456, 5.36, 5.408], [9.459, 9.293, 12.516], [3.315, 7.041, 8.709], [0.41, 8.641, 12.151], [5.716, 9.372, 10.838], [8.207, 6.273, 7.555], [3.06, 4.377, 6.462], [7.349, 2.369, 7.151], [6.185, 9.266, 16.04], [9.932, 4.846, 23.285], [6.435, 7.653, 23.34], [7.833, 9.819, 19.255], [1.185, 8.804, 22.909], [9.934, 10.096, 23.286], [8.183, 3.553, 22.914], [4.562, 8.99, 17.298], [1.184, 7.334, 21.519], [1.182, 4.809, 21.327], [2.932, 4.846, 23.281], [0.948, 0.132, 17.572], [3.057, 8.826, 19.315], [2.934, 0.97, 21.811], [3.022, 5.139, 16.996], [8.186, 8.803, 22.914], [6.431, 2.403, 23.341], [6.433, 0.967, 21.816], [1.183, 3.554, 22.909], [8.181, 2.082, 21.527], [5.445, 3.715, 17.905], [2.934, 6.22, 21.811], [8.506, 4.588, 19.331], [4.692, 10.059, 21.328], [6.522, 5.727, 19.731], [2.935, 7.656, 23.336], [4.689, 4.81, 21.329], [4.684, 3.554, 22.911], [3.113, 3.521, 19.402], [5.164, 5.885, 14.821], [1.014, 9.538, 19.184], [8.184, 7.333, 21.525], [7.42, 6.856, 13.798], [0.464, 5.47, 17.271], [8.183, 4.806, 21.331], [3.236, 7.434, 17.782], [9.745, 7.133, 17.572], [8.866, 8.088, 14.072], [4.686, 7.334, 21.523], [9.931, 0.968, 21.814], [2.917, 6.086, 19.549], [8.226, 2.844, 18.422], [4.195, 1.244, 17.459], [6.527, 3.34, 15.484], [8.183, 10.057, 21.331], [4.839, 4.457, 16.067], [6.433, 4.844, 23.288], [1.426, 2.767, 17.744], [1.154, 7.843, 18.119], [10.033, 7.775, 15.664], [1.182, 10.059, 21.327], [10.138, 1.867, 18.063], [9.937, 7.655, 23.337], [4.651, 10.078, 19.084], [4.687, 8.804, 22.912], [1.181, 2.083, 21.52], [1.316, 4.622, 18.996], [10.267, 3.448, 19.453], [6.309, 0.771, 19.749], [10.037, 5.967, 19.647], [6.435, 6.217, 21.815], [4.684, 2.084, 21.521], [9.933, 6.218, 21.812], [6.434, 10.094, 23.29], [2.935, 10.096, 23.279], [6.934, -0.031, 17.566], [2.932, 2.406, 23.335], [6.384, 8.473, 19.368], [4.607, 4.902, 19.254], [2.956, 0.798, 19.648], [9.934, 2.405, 23.338], [9.858, 0.63, 19.619], [1.68, 5.771, 15.992], [8.035, 0.599, 11.725], [2.689, 0.193, 11.977], [1.488, 9.395, 15.408], [6.697, 2.071, 17.309], [3.077, 0.196, 15.237], [5.667, 0.906, 15.304], [6.671, 6.959, 18.284], [9.465, 8.7, 18.864], [8.136, 5.87, 17.855], [3.812, 2.86, 15.478], [5.055, 6.363, 17.792], [8.042, 9.709, 15.01], [5.437, 8.438, 14.43], [2.395, 7.424, 15.94], [1.575, 9.201, 13.108], [2.892, 2.07, 18.434], [8.886, 1.41, 16.45], [6.901, 9.317, 11.912], [6.652, 2.116, 14.252]]}, "run_times": ["melt and quench of 2 cells with the learned potential PET-MAD, 64 runs (164 atoms): 1,995 to 9,779 s each on 4 vCPUs (AMD EPYC, Intel Xeon).", "r²SCAN relaxation, 128 runs (164 atoms): 112 to 1,323 s each on 16 vCPUs (AMD EPYC, Intel Xeon).", "HSE06 single point, 4 runs (164 atoms): 465 to 847 s each on 16 vCPUs (AMD EPYC, Intel Xeon)."]}